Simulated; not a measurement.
{"formula": "Ba2MnNpS6", "space_group": "C2/m", "property": "Mössbauer parameters", "of": {"nucleus": "237Np"}, "method": {"name": "r²SCAN", "program": "dft", "known_error": "In our tests its isomer shifts missed 6 measured ones by 6 mm/s on average, of a range of 92."}, "notes": ["The parameters are for atoms at rest. They are calculated with harder PAW data than usual. Velocities are for the γ ray of 59.54 keV. The coupling is eQVzz, for the ground level's tabulated quadrupole moment Q of +3886 mb (Stone, IAEA, INDC(NDS)-0833, 2021).", "The isomer shift is against NpAl₂, from the density at the nucleus by a straight line that is fitted to the measured shifts of 6 sites. So few sites, of which only one is in a metal, make the known error itself unsure. The one of Np(VI) was missed by 16 mm/s when it was left out of the fit. We haven't compared this nucleus's calculated couplings with measured ones.", "Spin–orbit coupling is left out, which can move the gradients at and beside Np. In our tests it moved some heavy elements' by next to nothing, and Bi's in Bi₂Se₃ by over half.", "The gradients are those of the magnetic state, whose order, uneven filling of the orbitals or slight distortion can give a site a gradient or an asymmetry that the structure's symmetry forbids.", "The remaining notes are on the crystal's structure and ground state.", "A partly filled 5f shell has several states in r²SCAN, and a calculation can end in one that is up to 0.1 eV per atom above the lowest, with another gap and another ranking of the magnetic orders.", "The ground state's moments on neptunium are the spins alone, without the orbital moments that spin–orbit coupling brings. The real moments on neptunium, and their order, may be quite different, or they may vanish.", "r²SCAN puts the filled 5f levels of neptunium too high and the empty ones too low, so the real gap may be much wider than r²SCAN's.", "The ground state's two gaps alone don't show whether spin–orbit coupling has inverted the bands.", "r²SCAN can choose the wrong magnetic order, or give one to a crystal that really has none."], "values": {"sites": {"Np": {"isomer_shift_mm_per_s": -25, "quadrupole_coupling_mm_per_s": null}}}, "structure": {"cell": {"a": 12.157, "b": 6.987, "c": 7.124, "beta": 125.73}, "sites": [["Ba", "4i", 0.2524, 0, 0.7556], ["Mn", "2a", 0, 0, 0], ["Np", "2d", 0, 0.5, 0.5], ["S", "4i", 0.2448, 0, 0.3021], ["S", "8j", 0.0301, 0.2453, 0.7838]], "relaxed_in": "r²SCAN", "starting_structure": "a calculated one from the Alexandria database"}, "ground_state": {"method": "r²SCAN", "program": "dft", "energy_above_hull_meV_per_atom": 41, "magnetic_order": "ferromagnetic"}, "notes_on_the_results": {"notes": ["At Np the calculation gives a quadrupole coupling eQVzz of +7.01 mm/s, from Vzz = +3.58 along b and η = 0.63, with Vzz in 10²¹ V/m².", "No quadrupole coupling is given as a value, since the f shell may be partly filled, and this calculation can't be relied on for which of its orbitals are filled.", "No hyperfine field is given, since at Np it usually comes mostly from the 5f electrons' orbital moment, which needs spin–orbit coupling."]}, "run_times": {"this_property": ["r²SCAN single point with electric field gradients (10 atoms, 162 k-points, spin-polarised, 800 eV cutoff): 75 s on 16 vCPUs (Intel Xeon)."]}}